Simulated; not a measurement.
{"formula": "Gd3FeGaS7", "space_group": "P6_3", "property": "magnetic ordering temperature, exchange couplings and magnons", "method": {"name": "r²SCAN fit to collinear orders' energies, with a classical Monte Carlo", "program": "The DFT code and UppASD 6.0.2", "known_error": "On insulators in our tests, it came within a quarter of the measured ordering temperature for 8 of 17, and was mostly too high."}, "notes": ["The couplings are from the energies of collinear orders, with the relaxed crystal held. 30 runs were made, in cells of up to 48 atoms, of which 3 are left out, for moments that changed their sizes or directions. The k-meshes have 24 to 45 points. The order's distortion, which is averaged out of the structure, is left out of these runs too. It lowers the calculated order, so the model can understate that order's stability and its ordering temperature.", "The Curie–Weiss temperature is much rougher than an ordering temperature, and can have the wrong sign where couplings compete.", "For Cr, Mn, Fe and Ni, r²SCAN's couplings are about 1.2 to 2.2 times too strong (judging by Alaei et al., arXiv:2504.15764). Classical spins order too low, which partly hides that in the temperature.", "The remaining notes are on the crystal's structure and ground state.", "r²SCAN can choose the wrong magnetic order, or give one to a crystal that really has none."], "caution": "Some of these results are doubtful; see the notes after them.", "values": {"curie_temperature_K": null}, "structure": {"cell": {"a": 9.711, "c": 6.155}, "sites": [["Gd", "6c", 0.1538, 0.3769, 0], ["Fe", "2a", 0, 0, 0.3243], ["Ga", "2b", "1/3", "2/3", 0.4243], ["S", "2b", "1/3", "2/3", 0.7889], ["S", "6c", 0.09, 0.5691, 0.2696], ["S", "6c", 0.1006, 0.2358, 0.5834]], "relaxed_in": "r²SCAN", "starting_structure": "a measured one from the Crystallography Open Database"}, "ground_state": {"method": "r²SCAN", "program": "dft", "energy_above_hull_meV_per_atom": 8, "magnetic_order": "ferrimagnetic"}, "notes_on_the_results": {"notes": ["Those differ slightly, which adds to the error of any difference between the runs, and can by itself fail a check.", "The fit is too poor for any of the figures below to be given as a value. Such a misfit comes from couplings of more than two spins, from orbitals that are filled differently in different orders, or from longer couplings than could be fitted.", "They are fitted to E = −Σ J e·e over pairs of unit vectors, so a positive J favours parallel spins. There are 7 couplings, out to 5.2 Å, which take in those of longer bonds. Of the couplings, 5 are too small to tell from none, and taken as none. The fit misses the energies by 11 meV per spin, where those energies span 62 meV per spin. The spins are Gd 7.0 and Fe 4.0 μB, by the orders' net moments.", "The chief couplings in meV, each with the first atom's number of such neighbours and how their spins lie: Fe–Fe −38.9 (2 at 3.08 Å, opposed); Gd–Gd −19.7 (2 at 4.26 Å, 33% opposed).", "All of one atom's couplings add up to: Gd −13.2, Fe +77.8 meV. In such a sum each counts as positive where it favours this order. In the model, parallel spins lie 29 meV per spin above this order, with the structure held.", "Cooled in UppASD, the model ends in a spiral or canted state, 12 meV per spin below this order. That gain is 72.0% of the cooled state's energy. In that state the Gd–Gd pairs at 4.26 Å that are parallel in this order have a mean cosine of −0.50, and the Gd–Gd pairs at 4.26 Å that are opposed in this order have a mean cosine of −0.50. The gain is under twice what the fit misses its own energies by, so it doesn't show which state is really lower.", "In a classical Monte Carlo (UppASD) it is disordered even at a twenty-fifth of the 301 K of mean field, so no ordering temperature or magnons are given. Its couplings of over a twentieth of the strongest join the spins only into chains. The Curie–Weiss temperature is −167 K for these classical spins. In a ferrimagnet the Curie–Weiss temperature describes only the susceptibility far above the transition, and says little about the transition itself.", "With the same couplings, quantum spins that all had one S would have mean-field and Curie–Weiss temperatures (S + 1)/S times as large as these classical ones. But the model's moments differ in size, and if the real spins do too, no such factor holds.", "The remaining notes are on the crystal's structure and ground state.", "In its magnetic order, a distortion strains the crystal by up to 0.4% and shifts atoms by up to 0.03 Å, which is averaged out in the structure that is given.", "Without a U, the gap in r²SCAN of a compound with moments on an open d shell can be several times too narrow."]}, "run_times": {"this_property": ["r²SCAN single point, 20 runs (spin-polarised): from 33 s (24 atoms, 45 k-points) to 7.4 min (48 atoms, 3×3×3 k-mesh) on 16 vCPUs, summing to 35 min.", "r²SCAN single point, 10 runs (spin-polarised): from 56 s (24 atoms, 45 k-points) to 3.4 min (48 atoms, 3×3×3 k-mesh) on 16 vCPUs (AMD EPYC), summing to 21 min.", "UppASD, classical Heisenberg Monte Carlo temperature scan with the model's ground state (8 spins and 8 couplings per cell, supercells of some thousands of spins): 51 s on 16 vCPUs (Intel Xeon).", "Together these used 15 vCPU-hours."]}}